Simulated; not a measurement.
{"formula": "C8H12Cl4N4Sn", "space_group": "P2_1/c", "property": "Mössbauer parameters", "of": {"nucleus": "119Sn"}, "method": {"name": "r²SCAN+rVV10", "program": "dft", "known_error": "In our tests its isomer shifts missed 27 measured ones by 0.12 mm/s on average, and its splittings were typically a quarter off, and too large for tin(II)."}, "notes": ["The parameters are for atoms at rest. Velocities are for the γ ray of 23.87 keV. The splitting has the sign of eQVzz, for the excited level's tabulated quadrupole moment Q of −132 mb (Stone, IAEA, INDC(NDS)-0833, 2021).", "The isomer shift is against CaSnO₃ or SnO₂, from the density at the nucleus by a straight line that is fitted to the measured shifts of 27 sites. How well it ranks similar crystals hasn't been tested.", "Spin–orbit coupling is left out, which can move the gradients at and beside Sn. In our tests it moved some heavy elements' by next to nothing, and Bi's in Bi₂Se₃ by over half.", "The remaining notes are on the crystal's structure and ground state.", "In a crystal of molecules, the gap in r²SCAN+rVV10 was typically 35 to 45% narrower than by G₀W₀ in our tests."], "structure": {"cell": {"a": 7.044, "b": 14.189, "c": 7.168, "beta": 111.86}, "sites": [["Sn", "2a", 0, 0, 0], ["C", "4e", 0.0182, 0.2382, 0.9953], ["C", "4e", 0.2723, 0.0233, 0.2562], ["C", "4e", 0.2879, 0.6905, 0.5561], ["C", "4e", 0.2932, 0.7133, 0.0617], ["N", "4e", 0.0908, 0.6607, 0.5201], ["N", "4e", 0.0975, 0.6843, 0.0285], ["H", "4e", 0.0479, 0.6163, 0.0194], ["H", "4e", 0.2518, 0.0865, 0.3326], ["H", "4e", 0.2934, 0.5367, 0.8566], ["H", "4e", 0.4156, 0.6634, 0.0886], ["H", "4e", 0.4022, 0.0301, 0.2096], ["H", "4e", 0.4095, 0.6406, 0.5756], ["Cl", "4e", 0.1978, 0.0211, 0.761], ["Cl", "4e", 0.2711, 0.2426, 0.0397]], "relaxed_in": "r²SCAN+rVV10", "starting_structure": "a measured one from the Crystallography Open Database"}, "values": {"sites": {"Sn": {"isomer_shift_mm_per_s": 1.44, "quadrupole_splitting_mm_per_s": 4.39, "Vzz_1e21_V_per_m2": -52.8, "asymmetry": 0.09, "Vzz_axis": "towards a neighbouring C"}}}, "ground_state": {"method": "r²SCAN+rVV10", "program": "dft", "energy_above_hull_meV_per_atom": 279, "magnetic_order": "none"}, "notes_on_the_results": {"notes": ["By Löwdin's projections, Sn's valence shell holds 1.09 s and 1.66 p electrons, of which the p orbital along the axis of Vzz holds 0.68 electrons, and the two across it 0.49 each on average. These counts move charge from anions to cations, so they compare only between sites with like neighbours, and to about 0.03 electron. In our tests an imbalance of under 0.2 electron followed the gradient poorly. In a few test crystals an s electron was worth about +3.6 mm/s of shift, and a p electron −0.4.", "The remaining notes are on the crystal's structure and ground state.", "Its volume ends 6% smaller than in the measured structure from which it began. The calculation leaves out thermal and zero-point expansion."]}, "run_times": {"this_property": ["r²SCAN+rVV10 single point with electric field gradients (58 atoms, 64 k-points): 17 s on 16 vCPUs (AMD EPYC).", "r²SCAN+rVV10 single point (58 atoms, 64 k-points): 62 s on 16 vCPUs (Intel Xeon).", "Together these used 21 vCPU-minutes."]}}